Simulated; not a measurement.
{"formula": "Ba5V3O12F", "space_group": "P6_3/m", "property": "point defect", "of": {"defect": "La on Ba's site", "site": ["Ba", "4f", "1/3", "2/3", 0.0006]}, "method": {"name": "r²SCAN supercell at one k-point, searched from several starting structures in PBEsol, relaxed in VASP, given its energies by single points in our DFT code, corrected for its size, and set against HSE06's band edges", "program": "VASP 6.6.1 for the supercells' structures, with our DFT code for their energies, our DFT code for the band edges and the permittivity, and pydefect 0.10.1 for the correction", "known_error": "Twenty donors' levels were 0.15 eV from measured ones on average, but the seven deeper than 0.1 eV were 0.4 off and the worst 1.4; formation energies were 0.5 eV off for Schottky and Frenkel pairs, nearly all in halides, and a like calculation of neutral oxygen vacancies was 0.8 eV off. All those tests but the oxygen vacancies' had VASP's energies for the supercells, and not our DFT code's. The cells weren't relaxed again in our DFT code, which would usually change the energies only slightly. A capture's relaxation and emission peak are more sensitive to that."}, "notes": ["Charges from +1 to −1 were calculated, in a supercell of 84 atoms whose images lie 10.4 Å apart. There, at one mean-value k-point, away from Γ, VASP relaxed eleven defect structures with PBEsol, and then, with r²SCAN, the best at each charge that the defect held. A relaxation stops, often at its first step in the second functional, once it is predicted to gain under 4 meV more in the first or 8 meV in the second, and that gain is counted. One that runs out of steps may have up to 50 meV left. The size correction (after Kumagai and Oba) uses a static permittivity of 10.0 to 10.6 by axis. Of two sites it is on the one that is lowest at a charge of +1, by 0.07 eV in PBEsol. Its other charges were started only there, and on another site its levels may differ.", "Where La has a partly filled d or f shell, its levels are less sure, since r²SCAN misplaces such a shell.", "Only the nearest neighbours are listed, so longer bonds may be left out. In such a compound of V, HSE06's gap may be too wide as well as too narrow, and the levels' depths err with it. The edges' error also passes into the formation energies of charged states, and of those with a shallow or localised carrier.", "The remaining notes are on the crystal's structure and ground state.", "In our tests on thirteen oxides of pentavalent V, the gap in r²SCAN was from 13% narrower than the measured one to 30% wider, and more often wider."], "caution": "Some of these results are doubtful; see the notes after them.", "values": {"host_band_gap_eV": 5.68, "stable_charges": [1, 0], "further_charges_may_be_stable": true, "transition_levels": [{"charges": "+1/0", "above_valence_band_eV": 4.89, "below_conduction_band_eV": 0.8}], "formation_energy_with_fermi_level_at_valence_band_top_eV": {"+1": -3.72, "0": 1.17}, "formation_energy_with_fermi_level_in_mid_gap_eV": -0.88, "growth_for_these_energies": {"favours_the_defect": "most", "chemical_potentials_from_elements_at_0_K_eV": {"La": -3.1, "Ba": -2.04}, "in_equilibrium_with": ["solid Ba₃V₂O₈ from the Materials Project", "solid LaOF from the Materials Project", "solid LaVO₃"]}, "unpaired_electrons": {"+1": 0, "0": 1}, "capture_of_a_carrier": {"charge_before": 0, "captures": "hole", "zero_phonon_line_eV": 4.89, "relaxation_energy_eV": 0.42, "mean_phonon_energy_meV": 76, "huang_rhys_factor": null, "classical_barrier_to_nonradiative_capture_eV": null, "emission_peak_if_radiative_eV": 4.47, "emission_width_at_300_K_eV": 0.44}}, "structure": {"cell": {"a": 10.448, "c": 7.871}, "sites": [["Ba", "4f", "1/3", "2/3", 0.0006], ["Ba", "6h", 0.0151, 0.2552, 0.25], ["V", "6h", 0.4015, 0.3677, 0.25], ["O", "6h", 0.1549, 0.6739, 0.25], ["O", "6h", 0.5339, 0.1249, 0.25], ["O", "12i", 0.0918, 0.3466, 0.5765], ["F", "2a", 0, 0, 0.25]], "relaxed_in": "r²SCAN", "starting_structure": "a calculated one from the Materials Cloud three-dimensional crystals database, as copied in the data set Massive Atomic Diversity"}, "ground_state": {"method": "r²SCAN", "program": "our DFT code", "energy_above_hull_meV_per_atom": 0, "magnetic_order": "none"}, "notes_on_the_results": {"notes": ["Aligned by the mean electrostatic potential, HSE06's valence-band top lies 0.71 eV below r²SCAN's, and its conduction-band bottom 0.56 eV above r²SCAN's, whose gap is 4.41 eV with the supercell's settings. Unless it is said below, a deep level stays put while those edges move, so its depth changes by that edge's shift.", "The formation energies and levels are from single points in our DFT code with r²SCAN, at the same k-point, on the structures that VASP relaxed: the perfect cell's and the defect's at charges of +1, 0 and −1. The elements' energies are our DFT code's too, as the chemical potentials are. The structures, the spins, the orbitals that decide which states count and the relaxation that follows a capture are VASP's. So are r²SCAN's own gap and band edges above, and the energy by which the perfect crystal traps a carrier, which therefore compares only roughly with the energies here.", "It isn't clear whether one of its orbitals shifts with a band edge from r²SCAN to HSE06, which leaves its acceptor level (between 5.32 and 5.68 eV above the valence-band top) unsettled.", "At a charge of +1, it has 9 O at 2.47 to 3.11 Å, where Ba had 9 O at 2.73 to 3.08 Å. At a charge of 0, with one unpaired electron and 86% of the atoms' spin on six V, it has 9 O at 2.47 to 3.15 Å, where Ba had 9 O at 2.73 to 3.08 Å. At a charge of −1, it has 8 O at 2.45 to 3.20 Å, where Ba had 9 O at 2.73 to 3.08 Å (of which 1 O is now 3.38 Å away).", "At a charge of 0 the defect can capture a hole from the valence-band top, which frees 4.89 eV. The atoms then move, by 1.3 amu^½ Å in mass-weighted distance, and give 0.42 eV to phonons, so the emission peaks at 4.47 eV. Of that relaxation, 0.28 eV is the correction for the cell's size, mostly for the ions' polarisation beyond it. The motion and its forces are only those within the cell. By the forces that set off that motion, the phonons' mean energy is 76 meV. That makes the band 0.42 eV wide at half its height in the cold, and 0.44 eV at 300 K. The classical barrier to capture and the Huang–Rhys factor are too sensitive to the small forces that were left on the initial structure to be given. Any error in HSE06's gap passes into these energies. Stiff modes rule the phonons' mean energy, so a Huang–Rhys factor made from it would be a lower bound. The hole is taken from its band's edge, though by this method it first traps itself in this crystal, by 0.62 eV, which would lower the zero-phonon line by as much. In our tests in GaN, this method's emission peaks were 0.15 to 0.9 eV too low.", "The energy at a charge of −1 turns on whether one of its orbitals shifts with a band edge from r²SCAN to HSE06, so neither that nor its levels are settled. Whether a charge more negative than 0 is stable isn't known, since that turns on an energy that this method can't give.", "These numbers aren't settled, and are only for information. With the Fermi level at the valence-band top, the formation energy came out at 6.49 eV at a charge of −1. Counted from the valence-band top, the runs put the level (0/−1) at 5.32 eV.", "F₂ and O₂ are taken as no richer than at 1000 K and 1 bar, and all else is at 0 K. With the Fermi level less than 3.72 eV above the valence-band top its energy is below zero, so it would form until it had pushed the Fermi level back."]}, "run_times": {"this_property": ["Our DFT code, r²SCAN single point (42 atoms, 3×3×3 k-mesh): 34 s on 4 vCPUs (Intel Xeon).", "Our DFT code, HSE06 single point with band energies (42 atoms, 12 k-points, bands at 2 k-points): 5.6 min on 16 vCPUs (Intel Xeon).", "Our DFT code, r²SCAN single point with band energies (42 atoms, 36 k-points, bands at 4 k-points): 8 s on 16 vCPUs (AMD EPYC).", "Our DFT code, r²SCAN DFPT Γ-point phonons, permittivity and Born charges with their ground state (42 atoms, 3×3×3 k-mesh, further k-points of its own for the field's response): 3.0 min on 16 vCPUs (AMD EPYC).", "pydefect, finite-size charge corrections, 13 runs: 2 to 4 s each on 4 vCPUs, summing to 31 s.", "Our DFT code, r²SCAN single point, 4 runs (84 atoms, 1 k-point): from 44 s (charged cell) to 3.9 min (spin-polarised) on 4 vCPUs (Intel Xeon), summing to 7.8 min.", "Its runs, timed or not, include those on the perfect crystal, and any on an element, but not those behind its hull of competing phases."]}}